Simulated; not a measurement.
{"material": "amorphous Si₅₄Al₃₀Ca₁₆ oxide", "family": "silicate glasses and oxynitrides", "design": {"base": "Si", "second": "Al", "second_percent": 30, "third": "Ca", "third_percent": 16, "fourth": null, "fourth_percent": 0, "nitrogen": 0}, "nominal_atomic_percent": {"Al": 11.15, "Ca": 5.95, "O": 62.83, "Si": 20.07}, "method": "One cell of this glass, which learned potentials quenched from the melt and DFT then relaxed. One cell's values scatter about the glass's. Springs kept the hot anions from pairing. So fast a quench leaves more disorder than a real glass has, and the composition may really crystallise or unmix. VASP then calculated the cells in r²SCAN+rVV10 at one k-point, without spin. A cell counts as relaxed if no force is over 0.15 eV/Å. A learned potential proposes how the ions follow a strain or a field, and directions in which it slides are pinned. That can leave one cell's modulus a fifth too high. The moduli are Voigt's averages, an upper bound. Neighbours are counted within 1.32 times the cation's usual distance to its three nearest anions, and their means are over the cations. The mean bond length averages each kind of bond's median. The formation energy is from the elements' crystals and molecules, whose runs had their own cutoff and k-meshes, with no correction. The electrons' responses are plain r²SCAN's. The spectrum is of independent electrons on a finer mesh, with the empty bands raised by HSE06's shift. Tauc's line is fitted where α is 30,000 to 200,000 per cm, and no gap is given where it ends well below the cells' lowest transitions. The index is at 633 nm, from ε∞ in a finite field, with that spectrum's dispersion.", "check_against_measurements": {"summary": "Against measurements on dense films and bulk glasses of oxides and oxynitrides, this method's mean error, and its root-mean-square error in a change, were: density 1% low and 5% (45 cases); Young's modulus 18% low and 21% (29 cases); index 1% high and 3% (34 cases); dielectric constant κ 3% low and 37% (76 cases); Tauc gap 13% low and 23% (31 cases, and 1 with no value). Over amorphous materials of all sorts, they were 1% high and 2% for 50 bond lengths, and 1% high and 13% for 53 coordination numbers. No formation energy or thermal conductivity was compared.", "properties": {"density": {"bar": "met", "least_change_taken_as_resolved": "12%"}, "Young's modulus": {"bar": "missed, with an error in a change of 21% (23% among films), against a bar of 11% and 64% for predicting no change", "least_change_taken_as_resolved": "26%"}, "refractive index": {"bar": "missed, with an error in a change of 4.1% among films, against a bar of 3.5% and 19% for predicting no change", "least_change_taken_as_resolved": "7%"}, "dielectric constant κ": {"bar": "missed, with an error in a change of 37% (45% among films), against a bar of 15% and 90% for predicting no change", "least_change_taken_as_resolved": "57%"}, "Tauc gap": {"bar": "missed, with an error in a change of 23%, against a bar of 9% and 39% for predicting no change", "least_change_taken_as_resolved": "26%"}, "mean bond length": {"bar": "missed, with an error in a change of 2.7% among films, against a bar of 2% and 22% for predicting no change", "least_change_taken_as_resolved": "4%"}, "mean coordination number": {"bar": "missed, with an error in a change of 13% (15% among films), against a bar of 10% and 69% for predicting no change", "least_change_taken_as_resolved": "17%"}}}, "atoms_in_the_cell": {"Al": 10, "Ca": 6, "O": 61, "Si": 20}, "density_g_per_cm3": 2.5, "youngs_modulus_gpa": 66.592, "mean_coordination": 4.389, "mean_bond_length_angstrom": 1.856, "formation_energy_ev_per_atom": -3.112, "static_dielectric_constant": 5.905, "refractive_index": 1.542, "tauc_gap_ev": 6.774, "bulk_modulus_gpa": 54.244, "shear_modulus_gpa": 25.703, "electronic_dielectric_constant": 2.349, "hse06_gap_between_levels_at_gamma_ev": 5.723, "failures": [], "structure_from_the_learned_potential": {"cubic_cell_side_angstrom": 11.109, "positions_angstrom": {"Al": [[4.394, 9.162, 3.605], [5.196, 3.587, 4.896], [2.432, 10.489, 1.681], [1.005, 5.418, 1.374], [7.598, 1.52, 0.876], [0.955, 8.496, 2.519], [8.799, 8.682, 7.507], [2.485, 7.944, 6.135], [0.922, 0.913, 9.194], [0.96, 4.257, 8.044]], "Ca": [[9.063, 7.082, 1.43], [10.616, 6.268, 6.392], [9.983, 3.965, 10.693], [4.746, 1.365, 2.519], [3.887, 2.153, 7.458], [7.985, 9.676, 3.989]], "O": [[3.635, 10.874, 0.535], [3.821, 7.98, 4.931], [10.277, 1.619, 6.398], [8.224, 0.722, 10.579], [1.789, 3.374, 3.22], [0.39, 5.819, 8.49], [2.754, 5.471, 4.427], [0.397, 6.989, 1.903], [8.187, 5.959, 3.045], [7.944, 3.841, 10.092], [2.432, 3.638, 8.744], [10.816, 9.201, 3.588], [6.085, 8.533, 4.404], [2.682, 5.355, 1.879], [1.337, 10.462, 9.715], [10.583, 3.347, 8.373], [3.708, 3.189, 10.955], [5.252, 8.561, 7.037], [1.293, 4.616, 10.898], [2.733, 9.348, 7.082], [7.034, 4.798, 7.693], [10.175, 0.893, 8.912], [4.723, 11.108, 6.949], [10.029, 9.879, 10.535], [4.35, 3.62, 3.324], [8.111, 2.419, 7.872], [7.819, 8.961, 1.674], [5.174, 1.918, 5.402], [5.882, 6.297, 5.871], [6.775, 4.08, 4.511], [0.828, 7.911, 5.531], [2.608, 9.164, 2.875], [7.004, 11.038, 5.372], [0.722, 7.92, 10.201], [9.314, 3.734, 3.954], [1.282, 2.067, 10.434], [8.817, 2.596, 1.522], [5.994, 2.252, 0.575], [4.009, 4.061, 6.168], [1.471, 1.506, 4.971], [4.214, 9.693, 9.195], [7.683, 7.377, 7.399], [6.081, 10.155, 10.933], [2.835, 6.421, 6.873], [1.279, 4.431, 6.339], [4.624, 1.04, 9.708], [10.718, 4.333, 1.773], [10.159, 7.836, 8.2], [5.67, 3.124, 9.028], [6.915, 0.282, 2.008], [9.826, 6.271, 10.516], [2.276, 0.898, 2.526], [8.509, 5.59, 5.671], [10.873, 1.86, 2.943], [0.962, 9.662, 1.069], [4.529, 10.832, 4.263], [5.182, 9.351, 2.072], [9.427, 8.839, 5.8], [1.516, 1.199, 7.553], [0.362, 10.474, 5.911], [8.417, 10.094, 8.437]], "Si": [[9.685, 2.122, 7.812], [7.269, 6.023, 6.696], [9.075, 10.872, 9.66], [0.637, 0.915, 6.203], [9.918, 3.152, 2.572], [0.494, 9.457, 10.6], [10.772, 6.942, 9.415], [5.49, 0.318, 5.468], [6.536, 9.866, 1.381], [2.204, 3.405, 10.351], [5.347, 7.801, 5.609], [5.062, 2.461, 10.402], [2.756, 5.084, 6.0], [4.636, 10.65, 10.404], [8.128, 4.861, 4.17], [7.245, 3.58, 8.727], [10.914, 9.148, 5.202], [2.977, 4.478, 3.16], [1.316, 1.863, 3.395], [4.209, 9.674, 7.588]]}}, "structure_relaxed_by_dft": {"cubic_cell_side_angstrom": 11.08, "positions_angstrom": {"Al": [[4.383, 9.084, 3.574], [5.197, 3.57, 4.87], [2.443, 10.437, 1.678], [0.99, 5.421, 1.37], [7.577, 1.525, 0.904], [0.933, 8.475, 2.502], [8.762, 8.696, 7.469], [2.468, 7.908, 6.103], [0.916, 0.927, 9.178], [0.962, 4.25, 8.013]], "Ca": [[8.997, 7.02, 1.407], [10.598, 6.244, 6.334], [9.978, 3.92, 10.691], [4.734, 1.358, 2.549], [3.853, 2.139, 7.434], [7.946, 9.641, 3.97]], "O": [[3.634, 10.859, 0.537], [3.803, 7.93, 4.908], [10.257, 1.647, 6.368], [8.229, 0.737, 10.588], [1.847, 3.356, 3.132], [0.409, 5.824, 8.423], [2.747, 5.449, 4.397], [0.352, 6.97, 1.912], [8.185, 5.922, 3.074], [7.932, 3.763, 10.134], [2.428, 3.629, 8.728], [10.791, 9.226, 3.559], [6.072, 8.455, 4.378], [2.681, 5.39, 1.844], [1.355, 10.446, 9.674], [10.552, 3.362, 8.354], [3.684, 3.186, 10.959], [5.2, 8.532, 7.01], [1.276, 4.63, 10.866], [2.684, 9.313, 7.057], [7.055, 4.855, 7.781], [10.148, 0.911, 8.882], [4.672, 0.002, 6.925], [10.015, 9.859, 10.489], [4.389, 3.66, 3.285], [8.079, 2.44, 7.847], [7.807, 8.923, 1.645], [5.136, 1.883, 5.31], [5.837, 6.234, 5.879], [6.801, 4.016, 4.546], [0.818, 7.898, 5.484], [2.6, 9.1, 2.855], [6.969, 10.959, 5.393], [0.729, 7.896, 10.147], [9.359, 3.739, 4.018], [1.251, 2.081, 10.425], [8.76, 2.597, 1.607], [5.96, 2.221, 0.59], [4.004, 4.026, 6.137], [1.511, 1.556, 4.967], [4.18, 9.658, 9.172], [7.605, 7.437, 7.323], [6.072, 10.147, 10.883], [2.815, 6.387, 6.843], [1.278, 4.386, 6.304], [4.589, 1.051, 9.666], [10.698, 4.317, 1.788], [10.086, 7.802, 8.172], [5.652, 3.136, 9.025], [6.892, 0.266, 2.019], [9.82, 6.218, 10.479], [2.289, 0.861, 2.539], [8.481, 5.573, 5.704], [10.869, 1.854, 2.946], [0.974, 9.624, 1.051], [4.505, 10.743, 4.249], [5.172, 9.294, 2.046], [9.409, 8.849, 5.776], [1.516, 1.221, 7.541], [0.382, 10.479, 5.876], [8.385, 10.104, 8.408]], "Si": [[9.655, 2.138, 7.785], [7.236, 6.028, 6.714], [9.053, 10.864, 9.637], [0.653, 0.948, 6.18], [9.905, 3.147, 2.609], [0.508, 9.435, 10.554], [10.743, 6.915, 9.37], [5.454, 0.285, 5.446], [6.521, 9.833, 1.362], [2.19, 3.413, 10.338], [5.326, 7.749, 5.596], [5.033, 2.463, 10.39], [2.749, 5.05, 5.967], [4.617, 10.631, 10.364], [8.135, 4.83, 4.209], [7.234, 3.581, 8.75], [10.892, 9.157, 5.173], [3.004, 4.494, 3.106], [1.345, 1.863, 3.379], [4.159, 9.646, 7.564]]}}, "run_times": ["melt and quench on the learned potential PET-MAD-S 1.6 (with VASP's single points, to correct its pressure), 6 runs (97 to 102 atoms): 2,595 to 10,487 s each on 4 vCPUs (AMD EPYC, Intel Xeon).", "r²SCAN+rVV10 relaxation in VASP, 6 runs (97 to 102 atoms): 289 to 814 s each on 16 vCPUs (AMD EPYC, Intel Xeon).", "r²SCAN response to a field in VASP, 4 runs (97 to 102 atoms): 1,074 to 1,796 s each on 16 vCPUs (AMD EPYC, Intel Xeon).", "r²SCAN response to a field in VASP (again, by damped steps, as the Born charges had missed their sum rule), 3 runs (97 to 102 atoms): 1,246 to 2,837 s each on 16 vCPUs (AMD EPYC, Intel Xeon).", "r²SCAN+rVV10 force constants in VASP, 4 runs (97 to 102 atoms): 571 to 1,074 s each on 16 vCPUs (AMD EPYC).", "r²SCAN+rVV10 elastic constants in VASP, 6 runs (97 to 102 atoms): 757 to 1,433 s each on 16 vCPUs (AMD EPYC).", "HSE06 levels in VASP, 4 runs (97 to 102 atoms): 175 to 232 s each on 16 vCPUs (AMD EPYC, Intel Xeon).", "r²SCAN optical spectrum in VASP, 4 runs (97 to 102 atoms): 424 to 773 s each on 16 vCPUs (AMD EPYC, Intel Xeon)."]}